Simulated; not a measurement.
{"step": "CH2CCHCH* → C2H2* + CH2C*", "face": "Ir(111)", "about": "Part of a network of reactions for the thermal atomic layer deposition of Ir on itself. The slab was cut from the crystal at rev-vdW-DF2's lattice (a = 3.859 Å), and is 11.1 Å thick, with its lowest 67% of atoms held. In rev-vdW-DF2's tests of this slab with Cl, CO and an adatom, a finer k-mesh than the energies' moved an energy of adsorption by up to 0.02 eV (1.0%), a wider cell (where the site was the same) by 0.05 eV (2.3%), and more held layers by 0.06 eV (2.9%), where the percentages are of those energies' mean size.", "method": "Plane-wave PAW DFT in our DFT code. rev-vdW-DF2 made the structures and vibrations, from starts that learned potentials proposed, and r²SCAN+rVV10, optB88-vdW and RPBE are single points on those structures. optB88-vdW is close kin to rev-vdW-DF2, so their agreement shows little, and RPBE has no dispersion, so it binds large fragments too weakly. A star marks what is adsorbed. Each fragment is alone in its cell on a clean face, where a film that grows is crowded and rough. Energies are electronic, with no zero-point energy unless they say so. The slab is Ir96, with its lowest 64 atoms held, in a cell of 1.03 nm² by 27.5 Å, with a dipole correction. Its k-mesh is 2×2 shifted for structures and 3×3 shifted for energies, which are extrapolated from a Gaussian smearing of 0.2 eV. Each energy had a search for lower electronic states. rev-vdW-DF2's also tested for a magnet, and the other methods have spin only where it found one. Wavenumbers are with the slab held still, so by the reduced mass the stretch of a bond to one of its atoms is too low, by up to about half where that atom is much the lighter. Reactants and products are each at their lowest found, and apart, from runs that aren't among those timed here. Atoms count as bonded within 1.22 times the sum of their covalent radii plus 0.1 Å, and hollows of different stacking aren't told apart.", "search": "The learned potential PET-MAD began 18 scans and 40 guesses with the bonds half made, and refined the lowest, which it also tried at 24 other places. Another learned potential climbed from 32 copies of the lowest tops. DFT tried 3 of the lowest paths, and a lower one may exist. Moves between sites and conformers are taken to be faster than the step. One calculator jumped between all these structures, which is the likely cause of any warning on its trajectory's energy.", "known_errors": ["Against 15 barriers of small molecules on Ru, Rh, Ir and NiAl, derived from measurements (three are those of functionals that match molecular beams, one of them RPBE), the mean absolute error was 0.41 eV (46% of the mean size) in rev-vdW-DF2, 0.50 (55%) in r²SCAN+rVV10, 0.35 (39%) in optB88-vdW and 0.16 (18%) in RPBE. On average rev-vdW-DF2 put the 7 from the gas 0.56 eV (77%) too low, the 5 splittings on the surface 0.29 eV (31%) too low and the 3 recombinations 0.28 eV (22%) too high. In rev-vdW-DF2, 29 differences between them of over 0.2 eV (0.87 on average) were 58% off, and 86% had the right sign. So rev-vdW-DF2 missed our pass mark (0.2 eV and 25%, with differences under 50% off and 85% right in sign). RPBE met it. Trends between faces are barely tested. No measured case had a halogen, a precursor or a large ligand, or was on Mo or a silicide.", "A random 162 steps were searched again on PET-MAD alone, about three times as hard and from another seed. In rev-vdW-DF2 its top was over 0.1 eV lower (about 14% of a typical barrier) in 24, and that much higher in 11. Only 10 of the lower ones were converged saddles that lead to the products, and those were at most 0.5 eV lower.", "As a test of the program alone, VASP made r²SCAN+rVV10 single points on the same structures for 1099 steps of smaller fragments without spin. Its barriers differed from our DFT code's by a mean 0.004 eV (0.6% of their mean size), and by at most 0.03."], "outcome": "The top is a saddle that was converged on DFT's forces, with a negative curvature along its mode. DFT relaxations from its two sides gave the structures before and after it. Those could stop at 0.05 eV/Å, so either may be a shelf and no true minimum.", "top_above_the_reactants_eV": {"rev-vdW-DF2": 1.03, "r²SCAN+rVV10": 1.13, "optB88-vdW": 1.05, "RPBE": 1.03, "range": "0.10 eV, 9% of their mean size (0.10 eV without RPBE)"}, "reaction_energy_eV": {"rev-vdW-DF2": -0.28, "r²SCAN+rVV10": -0.31, "optB88-vdW": -0.25, "RPBE": -0.33, "range": "0.08 eV, 27% of their mean size (0.06 eV without RPBE)", "signs": "agree"}, "rates": {"about": "By transition-state theory, at kT/h over the highest in free energy of the top and the two sides, with no tunnelling, diffusion or count of equivalent paths. Where two fragments meet, a constant is per site, and is to be multiplied by both coverages. The adsorbate's atoms vibrate harmonically on a rigid slab, with imaginary modes and those under 50 cm⁻¹ raised to that, which understates the entropy of what is loosely bound.", "°C": [200, 300, 400], "forward": {"rev-vdW-DF2_zero_point_change_to_the_top_eV": -0.08, "rev-vdW-DF2_prefactor_over_the_top_at_300_°C_per_s": "9.8e+12", "log10_rate_constant_per_s": {"rev-vdW-DF2": [2.8, 4.7, 6.0], "r²SCAN+rVV10": [1.7, 3.7, 5.2], "optB88-vdW": [2.6, 4.5, 5.8], "RPBE": [2.8, 4.6, 5.9], "range": [1.1, 1.0, 0.8], "range_without_RPBE": [1.1, 1.0, 0.8]}}, "backward": {"rev-vdW-DF2_zero_point_change_to_the_top_eV": -0.03, "rev-vdW-DF2_prefactor_over_the_top_at_300_°C_per_s": "8.0e+12", "log10_rate_constant_per_s": {"rev-vdW-DF2": [-0.7, 1.7, 3.4], "r²SCAN+rVV10": [-2.2, 0.5, 2.4], "optB88-vdW": [-0.6, 1.8, 3.4], "RPBE": [-1.3, 1.2, 3.0], "range": [1.6, 1.3, 1.0], "range_without_RPBE": [1.6, 1.3, 1.0]}}}, "in_rev-vdW-DF2": {"apart": {"CH2CCHCH*": "C to 2 Ir; C to 1 Ir (×2); C to 3 Ir", "C2H2*": "C to 2 Ir (×2)", "CH2C*": "C to 3 Ir; C to 1 Ir"}, "along_the_path": {"before": {"eV_against_the_top_on_the_structures_mesh": -0.94, "parting_C3–C5_Å": 1.45, "bonded": "C to 2 Ir (×2); C to 1 Ir (×2)"}, "top": {"eV_against_the_top_on_the_structures_mesh": 0.0, "parting_C3–C5_Å": 1.94, "bonded": "C to 2 Ir; C to 1 Ir (×2); C to 3 Ir"}, "after": {"eV_against_the_top_on_the_structures_mesh": -1.14, "parting_C3–C5_Å": 2.87, "bonded": "C to 2 Ir (×2); C to 3 Ir; C to 1 Ir"}}, "at_the_top": {"bonds_to_the_slab_Å": {"C1–Ir(s)": [2.04, 2.27], "C3–Ir(s)": [2.04], "C5–Ir(s)": [2.0, 2.08, 2.3], "C6–Ir(s)": [2.18]}, "own_bonds_Å": {"C1–H2": 1.1, "C1–C3": 1.41, "C3–H4": 1.1, "C5–C6": 1.44, "C6–H7": 1.1, "C6–H8": 1.09}, "bader_charge_e": -0.47, "bader_charges_e": {"C1": -0.22, "H2": 0.07, "C3": -0.13, "H4": 0.08, "C5": -0.3, "C6": -0.08, "H7": 0.05, "H8": 0.06}, "work_function_eV": {"clean": 5.75, "with_it": 4.94}, "d_band_centre_of_the_bonded_atoms_when_clean_eV": -2.13, "largest_move_of_a_slab_atom_Å": 0.12, "wavenumbers_cm-1": "578i 203 219 241 346 386 446 464 528 629 718 731 811 932 984 1017 1156 1177 1203 1403 2996 3010 3036 3077", "structure_Å": "C1 0.00 0.00 1.72; H2 0.60 0.42 2.53; C3 -1.31 -0.48 1.92; H4 -1.91 -0.27 2.81; C5 -1.72 -2.31 1.44; C6 -2.78 -2.91 2.20; H7 -3.47 -2.25 2.74; H8 -2.57 -3.86 2.70; Ir(s) 0.85 -0.83 0.06; Ir(s) -0.57 1.51 0.11; Ir(s) -2.05 -0.80 0.05; Ir(s) -3.36 -3.22 0.12; Ir(s) -0.52 -3.21 0.10"}}, "run_times": ["a search for a fragment's poses with the learned potential PET-MAD (104 atoms): 454 s on 16 vCPUs (AMD EPYC).", "a search for a step's saddles with the learned potential PET-MAD (104 atoms): 1,176 s on 16 vCPUs (AMD EPYC).", "rev-vdW-DF2 search for a saddle and its ends in our DFT code, with the learned potential PET-MAD choosing the steps (104 atoms): 1,052 s on 16 vCPUs (AMD EPYC).", "rev-vdW-DF2 relaxation of a slab in our DFT code (96 atoms): 58 s on 16 vCPUs (AMD EPYC).", "rev-vdW-DF2 single point on a slab in our DFT code, with a search for lower electronic states, 3 runs (96 to 104 atoms): 30 to 1,304 s each on 16 vCPUs (AMD EPYC, Intel Xeon).", "r²SCAN+rVV10 single point on a slab in our DFT code, with a search for lower electronic states, 2 runs (96 to 104 atoms): 206 to 212 s each on 16 vCPUs (AMD EPYC).", "optB88-vdW single point on a slab in our DFT code, with a search for lower electronic states, 2 runs (96 to 104 atoms): 52 to 451 s each on 16 vCPUs (AMD EPYC, Intel Xeon).", "RPBE single point on a slab in our DFT code, with a search for lower electronic states, 2 runs (96 to 104 atoms): 39 to 58 s each on 16 vCPUs (AMD EPYC).", "searches for saddles and their ends with a learned potential, and not DFT (104 atoms): 13 s on one shared H100.", "rev-vdW-DF2 force constants of an adsorbate by finite differences in our DFT code, 2 runs (104 atoms): 566 to 603 s each on 16 vCPUs (AMD EPYC)."]}